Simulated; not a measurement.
{"formula": "MnPtSbO6", "space_group": "Pc", "property": "refractive index and optical absorption", "method": {"name": "r²SCAN+U by independent particles, moved to HSE06's gap, without excitons, local fields, phonons or spin–orbit coupling", "program": "dft", "known_error": "We have no test on magnets, and in our tests on 54 other crystals with direct gaps over 1.2 eV, it missed the refractive index measured below the gap by 3% on average."}, "notes": ["Spin–orbit coupling, which is left out, may change the gap and this spectrum.", "HSE06 can hold up moments and open a false gap in a compound that is really a metal, as many with one d electron or a mixed valence are.", "The onsets share the error of HSE06's gap. In our tests on 44 magnetic insulators of 3d metals, HSE06 missed the measured gap, mostly an edge of absorption, by 0.7 eV on average, and was usually too wide.", "Coordinates of k are in the reciprocal axes of the conventional cell.", "The remaining notes are on the crystal's structure and ground state.", "In our tests on oxides, the gap in r²SCAN with a U missed measured ones by 0.5 eV on average, and was about as often too wide as too narrow.", "r²SCAN+U can choose the wrong magnetic order, or give one to a crystal that really has none."], "caution": "Some of these results are doubtful; see the notes after them.", "structure": {"cell": {"a": 4.599, "b": 4.603, "c": 10.301, "beta": 114.88}, "sites": [["Mn", "2a", 0, 0.2488, 0], ["Pt", "2a", 0.3324, 0.2391, 0.3342], ["Sb", "2a", 0.665, 0.2629, 0.6681], ["O", "2a", 0.0229, 0.0729, 0.8351], ["O", "2a", 0.3105, 0.4483, 0.5018], ["O", "2a", 0.3619, 0.0401, 0.1679], ["O", "2a", 0.6364, 0.4602, 0.8319], ["O", "2a", 0.6959, 0.0611, 0.5022], ["O", "2a", 0.9728, 0.4272, 0.1634]], "relaxed_in": "r²SCAN+U (U = 1.7 eV on Mn)", "starting_structure": "a guess, made by putting other elements into another crystal's structure, and relaxing or resizing it with learned potentials"}, "values": {"refractive_index_at_long_wavelengths": 2.54, "electronic_permittivity": 6.43, "refractive_index_at_589_nm": 3.07, "refractive_index_at_589_nm_by_polarisation": {"at 11° from a": 2.79, "along b": 3.14, "at 13° from c": 3.28}, "birefringence_at_long_wavelengths": 0.142, "birefringence_at_589_nm": 0.491, "abbe_number": null, "onset_of_direct_absorption_at_1_per_μm_eV": 1.96, "onset_above_band_gap_eV": 0.13, "onset_of_direct_absorption_at_10_per_μm_eV": 2.05, "direct_absorption_at_589_nm_per_μm": 13, "efficiency_of_an_ideal_solar_cell_0.5_μm_thick_by_direct_absorption_percent": 21.8}, "ground_state": {"method": "r²SCAN+U", "program": "dft", "energy_above_hull_meV_per_atom": 16, "magnetic_order": "ferromagnetic"}, "notes_on_the_results": {"notes": ["Every transition is moved up by 1.39 eV, which makes the least direct gap 1.96 eV, as in HSE06. The band gap in HSE06 is 1.83 eV, and without phonons nothing is absorbed between the two.", "The transition across r²SCAN+U's least direct gap, at a point near k = (0.22, 0.46, −0.22), is weak: its Kane energy 2|p|²/m is 0.18 eV, as a mean over polarisations. No transition at that point up to 3.0 eV higher has a mean Kane energy of 1 eV. But absorption is strong just above that gap, so the transition across the least direct gap doesn't describe the edge.", "The polarisations' onsets lie close together: their spread, from where one reaches 1 per μm to where all do, is 0.03 eV.", "Up to 9 eV, the mean ε₂, smoothed, has peaks of 5.8 at 2.6 eV, 4.0 at 4.4 eV and 7.0 at 7.2 eV.", "Light of 589 nm lies above the direct gap, so the index there is the real part of a complex one, which we haven't tested and which can change fast with the wavelength. The mean index rises by 0.3463 from 656 to 486 nm, for an Abbe number of 5.9, which doesn't count, since the crystal absorbs at or near those wavelengths.", "Sunlight (AM1.5G) offers 18.8 mA/cm² above the band gap of 1.83 eV, of which a film 500 nm thick on a mirror, with no reflection at its front, absorbs 15.5 by direct transitions. With only the radiative loss of a perfect absorber with that gap, a film's efficiency would be 21.8%. That is as uncertain as the absorption near the edge.", "The shift exceeds the gap that it corrects, so the strength of the absorption near the edge is uncertain. Where that absorption is strong, the index is uncertain too, even at long wavelengths. In a magnet one shift for all transitions is crude, and those within an ion's own shell, which colour many such crystals, are missing. If p, d or f levels of Pt and Sb form a band edge, spin–orbit coupling mixes them, which can brighten a weak or forbidden transition, though not one that parity forbids."]}, "run_times": {"this_property": ["HSE06 single point with band energies (18 atoms, 50 k-points, bands at 10 k-points, spin-polarised): 1.9 min on 16 vCPUs (AMD EPYC).", "r²SCAN+U single point with independent-particle optics, 2 runs (18 atoms, 196 k-points, spin-polarised): 65 s (1 k-point for the optics, 43 empty bands) and 19 min (67 empty bands) on 16 vCPUs (AMD EPYC).", "Together these used 5.8 vCPU-hours."]}}